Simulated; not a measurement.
{"formula": "Rb2UCl5", "space_group": "Pnma", "property": "orbital make-up of the electronic states", "method": {"name": "r²SCAN+U (U = 1 eV on uranium), with Löwdin's projections of the states", "program": "dft", "known_error": "We haven't tested it with a U on an f shell, and without a U another choice of orbitals often changes a share by 10 to 60% of itself, and typically moves a centre by 0.1 eV, or by 0.3 for an early metal's d and 0.7 for a metal's p."}, "notes": ["The DFT code projects the states on free atoms' orbitals, made orthogonal by Löwdin's method, and our own script averages over energy, so counts and shares are approximate.", "A shell's centre is the mean energy of the middle 80% of its filled states, over all its element's atoms, and its marks are the means around their 10% and 90% points. Its count includes its share of the bonds, so a formally empty shell has one too.", "Energies are from the valence-band top, and states are counted down to −12 eV, or −17 for Rb 4p, U 6d and Cl 3p. A shell may have gaps between its marks, so its centre is a mean and needn't be a level. Weight in a distant band can pull a mark far out, and the centre too.", "The U lowers the filled states of the shell that it acts on and raises the empty ones, so these figures depend on its size.", "In reality the 5f states of U are much changed by spin–orbit coupling and by correlation, which are left out, so their figures are only a rough guide.", "The shares of the highest filled and the lowest empty state are means over any states that are degenerate with them. Those within 0.3 eV can differ, since a flatter band nearby can outweigh that state.", "The rest of the states lies in shells that aren't named, such as most elements' outer s, or in no orbital, as between the atoms. Most metals' empty p shells aren't projected on, so their neighbours' counts and shares take in part of that weight.", "The d shell of U is wide enough to take in part of the neighbours' states, so its weight in the filled states can be too high.", "These states are calculated without spin–orbit coupling, which would split Rb 4p.", "The remaining notes are on the crystal's structure and ground state.", "The ground state's moments on uranium are the spins alone, without the orbital moments that spin–orbit coupling brings. The real moments on uranium, and their order, may be quite different, or they may vanish.", "In our tests on UO₂, CeO₂ and CeF₃, the gap in r²SCAN+U was about 1 to 3 eV too narrow (against the measured gaps in Chen and Kaltsoyannis, J. Phys. Chem. C 126, 11426, 2022; Lukens et al., Chemical Science, 2023; and Itoh et al., Journal of Luminescence, 2009).", "With spin–orbit coupling a gap in r²SCAN+U is usually too narrow, so it needn't be nearer the real one than the gap without.", "r²SCAN+U can choose the wrong magnetic order, or give one to a crystal that really has none."], "caution": "The crystal's structure or ground state is in some doubt; see the notes after the results.", "structure": {"cell": {"a": 13.232, "b": 9.002, "c": 8.231}, "sites": [["Rb", "8d", 0.1711, 0.0058, 0.0532], ["U", "4c", 0.0039, 0.25, 0.5714], ["Cl", "4c", 0.0089, 0.25, 0.9142], ["Cl", "4c", 0.1781, 0.25, 0.3779], ["Cl", "4c", 0.2991, 0.25, 0.8399], ["Cl", "8d", 0.0763, 0.5419, 0.6614]], "relaxed_in": "r²SCAN+U (U = 1 eV on uranium)", "starting_structure": "a calculated one from the Materials Project"}, "values": {"filled_shells": {"Rb 4p": {"electrons_per_atom": 6.0, "centre_eV": -11.16, "lower_mark_eV": -11.2, "upper_mark_eV": -11.1}, "U 6d": {"electrons_per_atom": 1.6, "centre_eV": null, "lower_mark_eV": null, "upper_mark_eV": -3.9}, "U 5f": {"electrons_per_atom": 3.2, "centre_eV": -0.13, "lower_mark_eV": -2.1, "upper_mark_eV": 0.0}, "Cl 3p": {"electrons_per_atom": 5.5, "centre_eV": -3.89, "lower_mark_eV": -4.9, "upper_mark_eV": -3.1}}, "shares_within_0.3_eV_of_the_valence_band_top_percent": {"U 5f": 95, "Cl 3p": 4, "the rest": 1}, "shares_within_0.3_eV_of_the_conduction_band_bottom_percent": {"U 5f": 82, "U 6d": 12, "Cl 3p": 3, "the rest": 3}, "shares_of_the_highest_filled_state_percent": {"U 5f": 93, "Cl 3p": 5, "U 6d": 1}, "shares_of_the_lowest_empty_state_percent": {"U 5f": 66, "U 6d": 23, "Cl 3p": 4, "the rest": 7}, "other_spins_edge_below_the_valence_band_top_eV": 2.98, "other_spins_edge_above_the_conduction_band_bottom_eV": 0.64, "top_and_bottom_have_opposite_spins": false}, "ground_state": {"method": "r²SCAN+U", "program": "dft", "energy_above_hull_meV_per_atom": 0, "magnetic_order": "ferromagnetic", "kind_of_order_is_decided_in_this_method": false}, "notes_on_the_results": {"notes": ["Part of U 6d lies far down, among the s bands, which pull its lower mark down to −16.1 eV, and can pull its centre too, which comes out at −6.52 eV, so neither is given as a value.", "The highest energy at which Rb 4p holds most of the states is −11.06 eV, and the next band begins 5.55 eV above that.", "The remaining notes are on the crystal's structure and ground state.", "The magnetic order is undecided, since the lowest states are too close to rank with confidence.", "The electrons with a U may settle in several states, and this is the lowest that a search found in this cell.", "The ground state's band edges weren't searched for again with spin–orbit coupling, so its gap with that may be too wide."]}, "run_times": {"this_property": ["r²SCAN+U single point with density of states (32 atoms, 3×3×3 k-mesh, 210-point k-mesh for the density of states, spin-polarised): 5.2 min on 16 vCPUs (AMD EPYC)."]}}